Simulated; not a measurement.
{"formula": "Zr6Zn5In", "space_group": "Immm", "property": "plasma frequency and Fermi velocity", "method": {"name": "r²SCAN", "program": "The DFT code and BoltzTraP2 26.3.1", "known_error": "In our tests on 28 metals, its plasma frequencies missed the measured ones by 13% in the median and were mostly too high, most of all in the magnets Fe and FeSn, at 1.7 and 2.6 times the measured."}, "notes": ["BoltzTraP2 interpolated the bands from 408 irreducible k-points. The sums over the Fermi surface are at 300 K, without spin–orbit coupling. The plasma frequency is Drude's, unscreened. All electrons are taken to have one mean free path λ, which isn't calculated. Correlations that make electrons heavier are left out."], "structure": {"cell": {"a": 4.687, "b": 6.929, "c": 14.056}, "sites": [["Zr", "4g", 0, 0.2363, 0], ["Zr", "8l", 0, 0.2565, 0.3297], ["Zn", "2b", 0, 0.5, 0.5], ["Zn", "4i", 0, 0, 0.1691], ["Zn", "4j", 0.5, 0, 0.3373], ["In", "2c", 0.5, 0.5, 0]], "relaxed_in": "r²SCAN", "starting_structure": "a calculated one from the Alexandria database"}, "values": {"plasma_frequency_eV": 2.45, "rms_fermi_velocity_1e5_m_per_s": 2.83, "resistivity_times_mean_free_path_1e-16_ohm_m2": 25.9, "lowest_plasma_frequency_eV": 2.06, "highest_plasma_frequency_eV": 2.72, "resistivity_times_mean_free_path_along_best_axis_1e-16_ohm_m2": 21.3, "resistivity_times_mean_free_path_along_worst_axis_1e-16_ohm_m2": 34.3}, "ground_state": {"method": "r²SCAN", "program": "dft", "energy_above_hull_meV_per_atom": 41, "magnetic_order": "none"}, "notes_on_the_results": {"notes": ["The plasma frequency is 2.72 eV along a, 2.53 along c and 2.06 along b, with a root mean square of 2.45. On their own k-mesh, these sums have 0.55 states per eV and atom at the Fermi level.", "The resistivity times λ is 21.3 × 10⁻¹⁶ Ω m² along a, 25.2 along c and 34.3 along b, with a harmonic mean of 25.9."]}, "run_times": {"this_property": ["r²SCAN single point with band energies, 5 runs (12 atoms, 192 k-points): from 9 s (bands at 65 k-points) to 27 s (bands at 320 k-points) on 16 vCPUs (AMD EPYC), summing to 98 s.", "BoltzTraP2, band interpolation and Boltzmann transport, 3 runs (12 atoms, 8 bands): from 4 s (65 irreducible k-points) to 4 s (408 irreducible k-points) on 4 vCPUs (AMD EPYC), summing to 12 s.", "Together these used 27 vCPU-minutes."]}}